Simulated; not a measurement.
{"film": "amorphous In–Ga–Zn oxide (In:Ga:Zn = 2:3:1)", "defect": "one added H", "method": "Plane-wave PAW DFT in VASP 6.6.1, with the potentials In_d, Ga_d_GW, Zn, O and H, at 450 eV, in a periodic amorphous cell of about 72 metal atoms, made self-consistent at the one k-point (¼, ¼, ¼). Each run begins with a rough one in PBEsol, which in a charged cell gives a BRMIX warning, as it starts from neutral atoms. Every run is a single point at a structure that r²SCAN relaxed in our DFT code, in a cell that a learned potential had quenched. A defect's structure is a minimum from a search about one site. It needn't be the lowest there, nor its charge the stable one. The cell has one defect for about 100 O, and a uniform background cancels any charge. Its O are matched to the perfect film's by the least movement, which also names any vacant site, and a distance from the defect is from the nearest of that site and its H. The O K edge is the absorption of X-rays by one O's 1s electron, in the dipole approximation, as the mean of three polarisations. The cell is made self-consistent, without spin, with a whole 1s electron or half of one taken from that O and from the cell, in the meta-GGA r²SCAN or LAK. With that density held, the empty levels are found at four special k-points. A line's energy is its level, plus the cost in total energy of the whole hole in the same functional, plus one constant for each method, which puts crystalline ZnO's highest peak at 537.6 eV, the median of seven published spectra, which span 1.1 eV. Lines are Gaussians, 1 eV wide at half height, and there are no vibrations or excitations of a second electron. Everything is for 528 to 548 eV. The edge is where the cross-section first reaches 0.25 Mb, the mean energy is weighted by it, and a peak is a maximum that stands out by 3% of the highest. An initial-state shift is the depth of r²SCAN's 1s level with no hole, less the mean in the perfect cell. For that, the levels of the half of the atoms that lie furthest from the defect are aligned with the perfect cell's. The O is the hydroxyl's, or at a vacancy the one within 4 Å whose level the vacancy changes most, up or down. It's compared with the O at the same site of the perfect film. A film's spectrum would be the mean over all its O. The initial-state shifts aren't corrected for the charged defect's periodic images or background. In, Ga and Zn count as bonded to O within 2.65, 2.35 and 2.5 Å, and to H within 2.45, 2.2 and 2.25, and H to O within 1.3.", "film's_making": "The film is modelled by 8 cubic, periodic and stoichiometric cells of 174 atoms, with no surface and no hydrogen of their own. A learned potential cooled each from a melt, at 10 K/ps from 1,900 to 700 K, at no pressure. r²SCAN relaxed the cells to zero pressure, though a cube keeps a shear stress of about 1 GPa, and aged them: it put a vacancy (neutral, and +2) or a proton at each O, or a hydride beside each metal atom, relaxed, undid that and relaxed again, and kept any form that was over 0.04 eV lower with no O–O or metal–metal bond. A wider search can still find lower ones. A sputtered or ALD film isn't made so, and its structure may differ.", "known_errors": "At three sites in r²SCAN with a whole hole, a 3×3×3 mesh in place of the four k-points changed the cross-section by 1% on average, and moved the edge and peaks by at most 0.1 eV, though a faint peak can come or go. No larger cell was tried, and no second code has repeated a spectrum.", "lab_check": "Six measured peaks of crystalline β-Ga₂O₃, In₂O₃ and Mg(OH)₂ were compared with our nearest ones. On the scale that we had fixed beforehand, from the highest peaks of ZnO and MgO, r²SCAN's with a whole hole were 1.0 eV off on average, or 30% of the peaks' spacing, which misses our bar of 15%. That matched different peaks of MgO, so after seeing the spectra we set the scale here on ZnO alone. On it the miss is 0.5 eV (15%) with a whole hole in either functional, which is no fresh test. Half a hole does as well on the oxides, but gives no separate first peak in the hydroxide. The heights weren't checked, and we found no measured spectrum of a film like these or of a defect.", "series": "O K edges: added H atoms in amorphous In–Ga–Zn oxide (In:Ga:Zn = 2:3:1)", "cell": {"name": "cell 7, site 98", "atoms_with_no_defect": "In24 Ga36 Zn12 O102", "side_Å": 12.98, "film's_density_g/cm³": 5.81}, "charge": "+1", "hydrogen_is": "a hydroxyl", "atoms_within_4_Å_of_the_defect_or_described_below,_by_their_numbers_in_this_cell,_xyz_in_Å": "H 174: 0.00 0.00 0.00; O 87: 0.90 0.40 0.13; O 155: -1.50 -0.58 -0.15; Zn 61: -1.18 -0.09 1.99; Zn 62: -1.60 1.10 -1.39; Ga 50: 1.66 0.90 -1.50; O 90: 0.91 -2.14 -0.77; Ga 51: 1.88 -1.56 0.68; O 159: 0.73 -1.19 2.18; O 98: 0.14 1.40 -2.47; In 11: 1.26 2.36 1.32; In 2: -1.14 -2.70 -0.62; O 112: -1.79 2.43 0.04; O 133: 0.02 1.40 2.76; O 91: 2.41 2.31 -0.52; Ga 46: -3.38 -0.87 0.14; O 99: -3.14 0.36 1.66; O 100: 3.47 -0.77 0.40; O 114: 2.87 -0.07 -2.40; O 136: -0.90 -3.49 1.37; O 109: -1.95 -0.40 -3.40; Ga 52: 0.42 -3.03 2.53; Ga 33: -3.17 2.10 1.22", "O": "atom 87", "is": "a hydroxyl's O", "neighbours_(and_how_many_O_each_metal_has)": "Ga at 1.87 Å (4 O), Ga at 2.26 Å (5 O), In at 2.32 Å (6 O); H at 0.993 Å", "from_the_defect_Å": 0.99, "in_the_perfect_film": "Ga at 1.83 Å (4 O), Ga at 1.99 Å (5 O), In at 2.18 Å (6 O)", "moved_from_there_Å": 0.11, "initial-state_shift_in_r²SCAN_eV": 0.77, "of_which_the_change_from_the_perfect_film_eV": 1.33, "absorption_in_the_perfect_film": {"cross-section_in_Mb_at_every_0.5_eV_from_528_eV": {"r²SCAN, whole hole": "0.00 0.00 0.00 0.00 0.00 0.02 0.05 0.12 0.24 0.46 0.75 0.87 0.86 0.87 0.81 0.68 0.64 0.65 0.62 0.62 0.74 0.86 0.80 0.79 0.88 0.80 0.63 0.55 0.47 0.38 0.34 0.32 0.30 0.31 0.32 0.35 0.37 0.38 0.36 0.34 0.35", "r²SCAN, half a hole": "0.00 0.00 0.00 0.00 0.02 0.04 0.08 0.14 0.25 0.43 0.62 0.73 0.82 0.92 0.89 0.79 0.77 0.74 0.67 0.69 0.85 0.94 0.92 0.96 1.07 1.02 0.89 0.77 0.61 0.52 0.46 0.40 0.38 0.37 0.39 0.42 0.45 0.43 0.39 0.39 0.40", "LAK, whole hole": "0.00 0.00 0.00 0.00 0.01 0.02 0.06 0.13 0.25 0.47 0.73 0.84 0.82 0.83 0.77 0.64 0.63 0.63 0.59 0.59 0.72 0.82 0.75 0.75 0.85 0.78 0.61 0.53 0.47 0.38 0.35 0.32 0.30 0.31 0.32 0.34 0.37 0.38 0.35 0.32 0.33"}, "peaks_in_eV_(and_Mb)": {"r²SCAN, whole hole": "534.5 (0.87), 538.5 (0.86), 540.1 (0.89), 546.4 (0.38)", "r²SCAN, half a hole": "534.6 (0.93), 540.1 (1.07), 546.0 (0.45)", "LAK, whole hole": "533.5 (0.84), 538.5 (0.82), 540.1 (0.85), 546.3 (0.38)"}, "edge_eV": {"r²SCAN, whole hole": 532.03, "r²SCAN, half a hole": 531.99, "LAK, whole hole": 532.0}, "mean_energy_eV": {"r²SCAN, whole hole": 538.71, "r²SCAN, half a hole": 539.04, "LAK, whole hole": 538.73}}, "absorption_with_the_defect": {"cross-section_in_Mb_at_every_0.5_eV_from_528_eV": {"r²SCAN, whole hole": "0.00 0.00 0.00 0.00 0.00 0.00 0.00 0.00 0.01 0.02 0.07 0.16 0.32 0.60 0.82 0.83 0.82 0.85 0.77 0.70 0.80 1.00 1.22 1.28 1.17 1.04 0.94 0.85 0.65 0.50 0.46 0.47 0.45 0.41 0.38 0.34 0.33 0.33 0.34 0.36 0.37", "r²SCAN, half a hole": "0.00 0.00 0.00 0.00 0.00 0.00 0.00 0.00 0.02 0.05 0.09 0.17 0.31 0.50 0.63 0.67 0.74 0.81 0.72 0.67 0.72 0.75 0.84 1.03 1.20 1.28 1.37 1.27 1.01 0.83 0.77 0.75 0.67 0.57 0.48 0.44 0.42 0.41 0.43 0.44 0.45", "LAK, whole hole": "0.00 0.00 0.00 0.00 0.00 0.00 0.00 0.00 0.01 0.02 0.06 0.15 0.29 0.54 0.78 0.83 0.79 0.82 0.76 0.70 0.81 0.99 1.18 1.26 1.13 1.01 0.90 0.83 0.67 0.51 0.45 0.47 0.47 0.43 0.39 0.34 0.32 0.33 0.34 0.36 0.36"}, "peaks_in_eV_(and_Mb)": {"r²SCAN, whole hole": "536.5 (0.85), 539.3 (1.29)", "r²SCAN, half a hole": "536.4 (0.81), 541.0 (1.38)", "LAK, whole hole": "535.3 (0.83), 539.4 (1.26)"}, "edge_eV": {"r²SCAN, whole hole": 533.81, "r²SCAN, half a hole": 533.83, "LAK, whole hole": 533.88}, "mean_energy_eV": {"r²SCAN, whole hole": 539.82, "r²SCAN, half a hole": 540.47, "LAK, whole hole": 539.87}}, "change_from_the_perfect_film_eV": {"edge": {"r²SCAN, whole hole": 1.78, "r²SCAN, half a hole": 1.84, "LAK, whole hole": 1.88}, "mean energy": {"r²SCAN, whole hole": 1.1, "r²SCAN, half a hole": 1.43, "LAK, whole hole": 1.14}}, "run_times": ["r²SCAN ground state, with core levels and field gradients, in VASP, 2 runs (174 to 175 atoms): 680 to 748 s each on 16 vCPUs (AMD EPYC).", "r²SCAN single point with a core hole, and its absorption at that density, in VASP, 2 runs (174 to 175 atoms): 1,447 to 1,904 s each on 16 vCPUs (AMD EPYC, Intel Xeon).", "r²SCAN single point with half a core hole, and its absorption at that density, in VASP, 2 runs (174 to 175 atoms): 2,450 to 3,360 s each on 16 vCPUs (AMD EPYC).", "LAK single point with a core hole, and its absorption at that density, in VASP, 2 runs (174 to 175 atoms): 2,554 to 3,091 s each on 16 vCPUs (AMD EPYC, Intel Xeon).", "LAK ground state, with core levels and field gradients, in VASP, 2 runs (174 to 175 atoms): 1,134 to 1,419 s each on 16 vCPUs (Intel Xeon)."]}